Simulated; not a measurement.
{"formula": "Mg2Pt3Zn2", "space_group": "C2/m", "property": "optical response and colour of a metal", "method": {"name": "r²SCAN", "program": "dft", "known_error": "In our tests on 21 metals, its reflectance near 633 nm missed the measured one by 4 percentage points in the median, but by 19 to 28 in copper, TiN and AuAl₂, and in an earlier test by 38 in VN."}, "notes": ["The spectrum is that of independent particles, without local fields or spin–orbit coupling. The free electrons' damping isn't calculated, but taken as 0.1 eV. The transitions between bands are smeared by 0.1 eV, and their lifetimes, which would smooth peaks and dips, are left out.", "A reflectance is a flat surface's at normal incidence, and the colour is that of its mirror reflection in daylight. They and ε are means over polarisations. The film is free-standing and has that mean ε, and the sunlight is AM1.5G. The sphere is far smaller than the wavelength, and a value for a range is a mean over photon energy.", "The lowest plasmon is taken as the first energy at which ε₁ rises through zero with an ε₂ under 2, or under 5 if that zero is sharp."], "values": {"unscreened_plasma_energy_of_free_electrons_eV": 5.93, "least_unscreened_plasma_energy_over_polarisations_eV": 5.84, "polarisation_of_plasmon_and_onset": "none, as they are those of the mean ε", "lowest_plasmon_eV": null, "interband_onset_eV": null, "reflectance_percent": {"450 nm": 58, "550 nm": 63, "633 nm": 66, "650 nm": 66}, "permittivity_at_633_nm": {"ε1": -11, "ε2": 15}, "interband_ε2": {"0.5 eV": 90, "0.75 eV": 60, "1 eV": 32, "1.25 eV": 24, "1.5 eV": 18, "2 eV": 14, "3 eV": 8.4, "5 eV": 5.0}, "plasmonic_quality_−ε1/ε2_at_633_nm": 0.69, "colour_CIELAB": {"L*": 84, "a*": 2, "b*": 5, "C*": 5}, "sunlight_absorbed_by_an_opaque_piece_percent": 30, "daylight_through_a_10_nm_film_percent": 30, "width_of_hyperbolic_range_eV": 0.0, "absorption_of_a_small_sphere_in_water_um2_per_um3": {"400 to 700 nm": 22, "700 to 1350 nm": 4.1}, "mean_interband_ε2_from_800_to_2500_nm": 42}, "structure": {"cell": {"a": 7.605, "b": 4.405, "c": 7.302, "beta": 111.65}, "sites": [["Mg", "4i", 0.3891, 0, 0.1554], ["Pt", "2a", 0, 0, 0], ["Pt", "4i", 0.2441, 0, 0.7509], ["Zn", "4i", 0.1359, 0, 0.3842]], "relaxed_in": "r²SCAN", "starting_structure": "a calculated one from the Alexandria database"}, "ground_state": {"method": "r²SCAN", "program": "dft", "energy_above_hull_meV_per_atom": 78, "magnetic_order": "none"}, "notes_on_the_results": {"notes": ["The free electrons' plasma energy is 5.93 eV (6.1 at 4° from c, 5.9 nearly perpendicular to the bc plane and 5.8 along b). The mean ε₁ first rises through zero at 6.82 eV, but with an ε₂ of 3.5 that is too damped to count as a plasmon. With such a loss a zero counts only if its width is under a fifth of its energy, and this one's width is more than that energy. The mean ε has no plasmon up to 24 eV.", "Up to 8 eV, the mean ε₂ of the transitions between bands has a local peak of 91 at 0.5 eV. It is already over 1 at 0.3 eV, the lowest energy that is looked at, so no onset is given.", "At 633 nm, depending on the polarisation, the reflectance runs from 64 to 71%, a contrast of 7 points.", "The absorption of a small sphere of it in water has no strong, clear peak between 0.5 and 5 eV, but rises to 89 μm² per μm³ by 5 eV. The sphere's plasmon needs ε₁ near −3.5 and a small ε₂.", "From 6.76 eV to 7.60 eV, ε₁ is negative for one polarisation and positive for another, and that is the widest of several such stretches. But to count as hyperbolic it has to be larger in size than ε₂ in both, and no such range is 0.05 eV wide. Within that stretch it comes nearest at 7.36 eV, where ε is −0.26 + 3.6i along a and 0.63 + 3.1i perpendicular to the ab plane."]}, "run_times": {"this_property": ["r²SCAN single point with independent-particle optics (7 atoms, 540 k-points, 101 bands, k·p interpolation between the k-points): 2.4 min on 4 vCPUs (AMD EPYC)."]}}